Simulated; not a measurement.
{"formula": "MoPt6Zn", "space_group": "P4/mmm", "property": "electric field gradients and quadrupole couplings", "method": {"name": "r²SCAN", "program": "dft", "known_error": "These runs use the DFT code's usual PAW data, as the ground state did."}, "notes": ["The gradients are for atoms at rest. Vzz is the tensor's principal value of largest size. A coupling is the size of eQVzz/h, for the isotope's tabulated quadrupole moment Q (Stone, IAEA, INDC(NDS)-0833, 2021). A site's number counts its element's sites in the structure's order.", "Spin–orbit coupling is left out, which can move the gradients at and beside Pt. In our tests it moved some heavy elements' by next to nothing, and Bi's in Bi₂Se₃ by over half.", "The gradients are those of the magnetic state, whose order, uneven filling of the orbitals or slight distortion can give a site a gradient or an asymmetry that the structure's symmetry forbids. Where it makes a site's atoms differ, the largest is given. An NQR line leaves out the hyperfine field of that order, which would split it.", "The remaining notes are on the crystal's structure and ground state.", "r²SCAN can give a metal moments that are too large, or that the real one lacks, and can choose the wrong order."], "caution": "Some of these results are doubtful; see the notes after them.", "values": {"sites": {"Mo": {"Vzz_1e21_V_per_m2": 0.31, "asymmetry": 0.0, "isotope": "95Mo", "quadrupole_coupling_size_MHz": 0.163, "highest_NQR_line_MHz": 0.049}, "Pt1": {"Vzz_1e21_V_per_m2": -3.73, "asymmetry": 0.0, "Vzz_axis": "along c"}, "Pt2": {"Vzz_1e21_V_per_m2": -6.72, "asymmetry": 0.0, "Vzz_axis": "along c"}, "Pt3": {"Vzz_1e21_V_per_m2": -8.99, "asymmetry": 0.01, "Vzz_axis": "at right angles to c"}, "Zn": {"Vzz_1e21_V_per_m2": 0.94, "asymmetry": 0.0, "isotope": "67Zn", "quadrupole_coupling_size_MHz": 2.78, "highest_NQR_line_MHz": 0.835}}}, "structure": {"cell": {"a": 3.925, "c": 7.797}, "sites": [["Mo", "1a", 0, 0, 0], ["Pt", "1c", 0.5, 0.5, 0], ["Pt", "1d", 0.5, 0.5, 0.5], ["Pt", "4i", 0, 0.5, 0.2463], ["Zn", "1b", 0, 0, 0.5]], "relaxed_in": "r²SCAN", "starting_structure": "a calculated one, made by putting other elements into a structure from the Materials Project or the Crystallography Open Database and relaxing it with the learned potential PET-OMat"}, "ground_state": {"method": "r²SCAN", "program": "dft", "energy_above_hull_meV_per_atom": 0, "magnetic_order": "antiferromagnetic"}, "notes_on_the_results": {"notes": ["By Löwdin's projections in the DFT code, Pt1's d orbitals hold 8.91 electrons, and dxy + dx²−y² − (dxz + dyz)/2 − dz² is −0.06, with z along the axis of Vzz; Pt2's d orbitals hold 9.10 electrons, and dxy + dx²−y² − (dxz + dyz)/2 − dz² is +0.13, with z along the axis of Vzz; Pt3's d orbitals hold 8.98 electrons, and dxy + dx²−y² − (dxz + dyz)/2 − dz² is +0.01, with z along the axis of Vzz. These counts move charge from anions to cations, so they compare only between sites with like neighbours, and to about 0.03 electron. A positive imbalance makes Vzz more positive, but uneven p orbitals, which aren't counted, often outweigh it.", "The gradient at Pt1, Pt2 and Pt3 is what is left of large parts that cancel.", "At Mo and Zn, a coarser mesh of k-points may change the gradient by up to a quarter, or by 0.04 × 10²¹ V/m² where it is small.", "We haven't compared a gradient at Pt1, Pt2 and Pt3 with measurement, so the known error doesn't cover it."]}, "run_times": {"this_property": ["r²SCAN single point with electric field gradients (16 atoms, 768 k-points, spin-polarised): 2.4 min on 16 vCPUs (Intel Xeon).", "r²SCAN single point with electric field gradients on a coarser k-mesh as a check (16 atoms, 392 k-points, spin-polarised): 5.5 min on 4 vCPUs (Intel Xeon).", "r²SCAN single point (16 atoms, 392 k-points, spin-polarised): 62 s on 16 vCPUs (AMD EPYC).", "Together these used 76 vCPU-minutes."]}}